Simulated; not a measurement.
{"formula": "Mo2Fe3Co", "space_group": "P6_3/mmc", "property": "electric field gradients and quadrupole couplings", "method": {"name": "r²SCAN", "program": "dft", "known_error": "In our tests on 74 crystals, none a known magnet or with a U, 83 quadrupole couplings lay typically 10% from the measured ones, but small ones can be far off, and in four salts with nearly degenerate d orbitals Fe's Mössbauer splittings were mostly 1.6 to 3 times too large."}, "notes": ["The gradients are for atoms at rest. Vzz is the tensor's principal value of largest size. A coupling is the size of eQVzz/h, for the isotope's tabulated quadrupole moment Q (Stone, IAEA, INDC(NDS)-0833, 2021).", "The gradients are those of the magnetic state, whose order, uneven filling of the orbitals or slight distortion can give a site a gradient or an asymmetry that the structure's symmetry forbids. Where it makes a site's atoms differ, the largest is given. An NQR line leaves out the hyperfine field of that order, which would split it.", "The remaining notes are on the crystal's structure and ground state.", "r²SCAN puts the magnetic metals Cr, Fe and Co too low in energy beside many of their compounds, so one that has been made can seem unstable, most of all where that element is among its competing phases.", "r²SCAN can give a metal moments that are too large, or that the real one lacks, and can choose the wrong order."], "caution": "Some of these results are doubtful; see the notes after them.", "values": {"sites": {"Mo": {"Vzz_1e21_V_per_m2": -2.21, "asymmetry": 0.0, "isotope": "95Mo", "quadrupole_coupling_size_MHz": 1.18, "highest_NQR_line_MHz": 0.353}, "Fe": {"Vzz_1e21_V_per_m2": -3.19, "asymmetry": 0.26}, "Co": {"Vzz_1e21_V_per_m2": -5.16, "asymmetry": 0.0, "Vzz_axis": "along c", "isotope": "59Co", "quadrupole_coupling_size_MHz": 52.4, "highest_NQR_line_MHz": 11.2}}}, "structure": {"cell": {"a": 4.795, "c": 7.734}, "sites": [["Mo", "4f", "1/3", "2/3", 0.0592], ["Fe", "6h", 0.8308, 0.6616, 0.25], ["Co", "2a", 0, 0, 0]], "relaxed_in": "r²SCAN", "starting_structure": "a calculated one from the Alexandria database"}, "ground_state": {"method": "r²SCAN", "program": "dft", "energy_above_hull_meV_per_atom": 198, "magnetic_order": "ferromagnetic"}, "notes_on_the_results": {"notes": ["By Löwdin's projections, Co's d orbitals hold 7.72 electrons, and dxy + dx²−y² − (dxz + dyz)/2 − dz² is −0.09, with z along the axis of Vzz. These counts move charge from anions to cations, so they compare only between sites with like neighbours, and to about 0.03 electron. A positive imbalance makes Vzz more positive, but uneven p orbitals, which aren't counted, often outweigh it.", "At Mo and Fe, a coarser mesh of k-points may change the gradient by up to a quarter, or by 0.04 × 10²¹ V/m² where it is small."]}, "run_times": {"this_property": ["r²SCAN single point with electric field gradients, 2 runs (12 atoms, spin-polarised): 36 s (1,521 k-points) and 46 s (847 k-points) on 16 vCPUs (Intel Xeon).", "r²SCAN single point (12 atoms, 756 k-points, spin-polarised): 16 s on 16 vCPUs (AMD EPYC).", "Together these used 26 vCPU-minutes."]}}